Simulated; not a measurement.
{"formula": "Mg5In6Ga", "space_group": "Immm", "property": "relaxed structure and formation energy", "method": {"name": "r²SCAN", "program": "dft", "known_error": "On alloys and other crystals with few anions or none in our tests, it missed measured formation enthalpies by 0.05 eV per atom and volumes by 1.5% on average. Its competing phases and elements may have used any of our builds. Put on one zero, their energies agreed within 0.13 meV per atom in nine of ten, but about one magnetic run in fifty ended in another state."}, "notes": ["A learned potential took the relaxation's first steps, and DFT finished it. No distortion of lower symmetry was looked for, except any that an order of spins or orbitals brings, so the crystal may be unstable against one.", "The hull is built from a list of measured and predicted phases of these elements, in the same method. Most of those were relaxed by a learned potential and then loosely by DFT, which in a few left the potential's cell as it was.", "The states at the Fermi level are averaged over about 0.1 eV.", "A label such as Mg1 counts that element's sites, in the structure's order.", "The formation energy is relative to hcp Mg, tetragonal In and α-Ga.", "Our list of phases has no other structure of this formula, so none was compared."], "structure": {"cell": {"a": 4.523, "b": 8.858, "c": 13.512}, "sites": [["Mg", "2a", 0, 0, 0], ["Mg", "4i", 0, 0, 0.347], ["Mg", "4j", 0.5, 0, 0.1729], ["In", "4h", 0, 0.26, 0.5], ["In", "8l", 0, 0.2465, 0.1675], ["Ga", "2d", 0.5, 0, 0.5]], "relaxed_in": "r²SCAN", "before_relaxation": {"source": "a calculated one from the Alexandria database", "space_group": "Immm", "cell": {"a": 4.636, "b": 8.889, "c": 13.567}, "sites": [["Mg", "2a", 0, 0, 0], ["Mg", "4i", 0, 0, 0.345], ["Mg", "4j", 0.5, 0, 0.1723], ["In", "4h", 0, 0.26, 0.5], ["In", "8l", 0, 0.2465, 0.1669], ["Ga", "2d", 0.5, 0, 0.5]]}}, "values": {"formation_energy_eV_per_atom": -0.104, "energy_above_hull_meV_per_atom": 27, "cohesive_energy_eV_per_atom": 2.25, "band_gap_eV": 0.0, "states_at_fermi_level_per_eV_per_atom": 0.36, "unenhanced_sommerfeld_coefficient_mJ_per_K2_per_mol_of_atoms": 0.85, "density_g_per_cm3": 5.4, "volume_Å3_per_atom": 22.56, "magnetic_order": "none", "dimensions_of_bonding": 3, "is_polar": false, "nearest_neighbours_Å": {"Mg–Ga": 3.06, "Mg–In": 3.1}, "neighbours": {"Mg1": "8 In (4 at 3.10 and 4 at 3.14 Å) and 4 Mg at 3.25 Å [cuboctahedron]", "Mg2": "2 Ga at 3.06 Å, 8 In (2 at 3.10, 4 at 3.19 and 2 at 3.26 Å) and 2 Mg at 3.26 Å [cuboctahedron]", "Mg3": "8 In (2 at 3.11, 4 at 3.14 and 2 at 3.16 Å) and 4 Mg (2 at 3.25 and 2 at 3.26 Å) [cuboctahedron]", "In1": "6 Mg (4 at 3.10 and 2 at 3.16 Å), 4 In at 3.20 Å and 2 Ga at 3.23 Å [cuboctahedron]", "In2": "7 Mg at 3.11 to 3.26 Å, 4 In (2 at 3.18 and 2 at 3.20 Å) and 1 Ga at 3.19 Å [cuboctahedron]", "Ga": "4 Mg at 3.06 Å and 8 In (4 at 3.19 and 4 at 3.23 Å) [cuboctahedron]"}, "lowest_mixture_of_other_formulas": [{"formula": "Mg3In4", "space_group": "Cmmm", "share_of_atoms": 0.583, "formation_energy_eV_per_atom": -0.123, "structure_is_by_analogy": true}, {"formula": "MgInGa", "space_group": "F-43m", "share_of_atoms": 0.25, "formation_energy_eV_per_atom": -0.144, "structure_is_from": "Alexandria"}, {"formula": "MgIn", "space_group": "P4/mmm", "share_of_atoms": 0.167, "formation_energy_eV_per_atom": -0.136, "structure_is_from": "the Materials Project"}], "energy_above_that_mixture_meV_per_atom": 27}, "notes_on_the_results": {"notes": ["The relaxed crystal is itself among the listed phases, one from Alexandria.", "No moments survive from a start with parallel spins."]}, "run_times": {"relaxation_and_ground_state": ["The learned potential PET-MAD, first guess at the structure, which DFT may not use (12 atoms): 14 s on 4 vCPUs (AMD EPYC).", "r²SCAN single point, 3 runs (12 atoms): from 12 s (135 k-points, light settings) to 22 s (135 k-points, spin-polarised, light settings) on 4 vCPUs (AMD EPYC), summing to 53 s.", "r²SCAN single point (12 atoms, 324 k-points): 7 s on 16 vCPUs (AMD EPYC).", "r²SCAN relaxation, 2 runs (12 atoms, 5 steps): 12 s (135 k-points) and 14 s (324 k-points) on 16 vCPUs (AMD EPYC).", "r²SCAN single point with band energies (12 atoms, 189 k-points, bands at 135 k-points): 16 s on 16 vCPUs (AMD EPYC).", "Together these used 18 vCPU-minutes."]}}